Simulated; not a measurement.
{"formula": "Ta4Cr3Mn", "space_group": "P4/mmm", "property": "orbital make-up of the electronic states", "method": {"name": "r²SCAN, with Löwdin's projections of the states", "program": "our DFT code", "known_error": "In our tests on 61 crystals, our DFT code and VASP agreed within 0.05 eV on a centre and 1 point on a share nine times in ten, but another choice of orbitals often changes a share by 10 to 60% of itself, and typically moves a centre by 0.1 eV, or by 0.3 for an early metal's d and 0.7 for a metal's p."}, "notes": ["Our DFT code projects the states on free atoms' orbitals, made orthogonal by Löwdin's method, and our own script averages over energy, so counts and shares are approximate.", "A shell's centre is the mean energy of the middle 80% of its filled states, over all its element's atoms, and its marks are the means around their 10% and 90% points. Its count includes its share of the bonds, so a formally empty shell has one too.", "Energies are from the Fermi level, and states are counted down to −12 eV, or −17 for Ta 5d and Cr 3d. A shell may have gaps between its marks, so its centre is a mean and needn't be a level. Weight in a distant band can pull a mark far out, and the centre too.", "Densities of states are of both spins, and are converged to about 5%, except beside narrow peaks and in dips. Those at the Fermi level are averaged over about 0.1 eV, so beside a steep edge they take in its tail.", "The rest of the states lies in shells that aren't named, such as most elements' outer s, or in no orbital, as between the atoms. Most metals' empty p shells aren't projected on, so their neighbours' counts and shares take in part of that weight.", "These states are calculated without spin–orbit coupling, which would split Ta 5d.", "The remaining notes are on the crystal's structure and ground state.", "r²SCAN puts the magnetic metals Cr, Fe and Co too low in energy beside many of their compounds, so one that has been made can seem unstable, most of all where that element is among its competing phases.", "r²SCAN can give a metal moments that are too large, or that the real one lacks, and can choose the wrong order."], "caution": "The crystal's structure or ground state is in some doubt; see the notes after the results.", "values": {"filled_shells": {"Ta 5d": {"electrons_per_atom": 4.0, "centre_eV": -2.29, "lower_mark_eV": -4.1, "upper_mark_eV": -0.7}, "Cr 3d": {"electrons_per_atom": 5.2, "centre_eV": -1.56, "lower_mark_eV": -3.5, "upper_mark_eV": -0.4}, "Mn 3d": {"electrons_per_atom": 6.0, "centre_eV": -1.68, "lower_mark_eV": -3.4, "upper_mark_eV": -0.6}}, "states_at_the_fermi_level_per_eV_per_atom": 0.66, "mean_states_per_eV_per_atom_in_ranges_from_the_fermi_level": {"−1.5 to 0 eV": 1.45, "−0.3 to 0 eV": 0.95, "0 to 0.3 eV": 0.53, "0 to 1.5 eV": 0.51}, "shares_at_the_fermi_level_percent": {"Cr 3d": 49, "Ta 5d": 26, "Mn 3d": 8, "the rest": 17}, "states_at_the_fermi_level_per_eV_per_atom_of_its_element": {"Ta 5d": 0.34, "Cr 3d": 0.86, "Mn 3d": 0.45}}, "structure": {"cell": {"a": 3.079, "c": 12.365}, "sites": [["Ta", "2g", 0, 0, 0.1263], ["Ta", "2g", 0, 0, 0.3776], ["Cr", "1c", 0.5, 0.5, 0], ["Cr", "2h", 0.5, 0.5, 0.2511], ["Mn", "1d", 0.5, 0.5, 0.5]], "relaxed_in": "r²SCAN", "starting_structure": "a calculated one from the Alexandria database"}, "ground_state": {"method": "r²SCAN", "program": "our DFT code", "energy_above_hull_meV_per_atom": 64, "magnetic_order": "antiferromagnetic", "kind_of_order_is_decided_in_this_method": false}, "notes_on_the_results": {"notes": ["Within 1.5 eV of the Fermi level the density of states, per eV and atom and averaged over about 0.1 eV, is highest (2.01) at −1.00 eV. It stays above half of that from −2.33 to −0.18 eV, which reaches beyond those 1.5 eV. Within 1.5 eV of the Fermi level it is lowest (0.34) at +0.80 eV.", "The remaining notes are on the crystal's structure and ground state.", "The magnetic order is undecided, since the lowest states are too close to rank with confidence."]}, "run_times": {"this_property": ["Our DFT code, r²SCAN single point with density of states (16 atoms, 432 k-points, 1,323-point k-mesh for the density of states, spin-polarised): 53 s on 16 vCPUs (AMD EPYC)."]}}